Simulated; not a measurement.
{"series": "Core levels after a step on amorphous InGaZnO₄ with 6.9 OH per nm²: first M(NMe₂)₄ binds at O–H and loses NMe₂ as HNMe₂; and in this step the grafted group loses NMe₂ as HNMe₂ to another O–H", "what_changes": "the central atom M", "about": "These values are gathered from the members' own records, and the series may have further members that aren't given here. A pair of members is compared in the methods that have both. The methods disagree on it if two put it in opposite orders, each by more than any stated margin, and it's otherwise too close to tell if one is within that margin. Signs are counted likewise. A percentage is null where the mean size is within the margin. Agreement between methods doesn't show that they're right.", "quantities": [{"quantity": "N 1s binding energy from the clean face's vacuum level, in eV", "methods_and_checks": ["Plane-wave PAW DFT in VASP 6.6.1, as the difference of total energies with and without a core hole, corrected on a surface for the hole's periodic images. Each functional takes the same structure, which r²SCAN+rVV10 in our DFT code relaxed, mostly from a learned potential's proposal. Each element's binding energies are tied to one measured line, so the functionals' agreement on their size shows little, and it's their changes between members that test them. The runs have a frozen core, and on our test molecules r²SCAN's 2p shifts of Al, Si, P and S were on average 6 to 7% larger than all-electron PySCF's, by up to 0.6 eV, and some metals' were off by as large a share or more. A small shift whose initial- and final-state parts nearly cancel can be off by a larger one. A member with unlike atoms of an element gives the sort that its note names. Unless the quantity names an element, that atom can be of another element from one member to the next, as the one that binds comes first. Outside metals each face has its own zero, its vacuum level, so a change of binding energy between faces includes that of their potentials, and spectra wouldn't show it as it stands. Members can differ in their site and coverage, and their own records have the known errors."], "members": [{"member": "Hf", "note": "1s of N in C4H12HfN2, bonded to 2 C and Hf, and to Ga of the surface; its own record has a doubt; its sort is unchecked against measurements", "r²SCAN": 403.15, "HSE06": 403.27, "PBEsol": 403.27}, {"member": "Sn", "note": "1s of N in C4H12N2Sn, bonded to 2 C and Sn; its own record has a doubt; its sort is unchecked against measurements", "r²SCAN": 402.38, "HSE06": 402.46, "PBEsol": 402.54}, {"member": "Zr", "note": "1s of N in C4H12N2Zr, bonded to 2 C and Zr, and to Ga of the surface; its own record has a doubt; its sort is unchecked against measurements", "r²SCAN": 403.15, "HSE06": 403.27, "PBEsol": 403.27}], "agreement": {"margin": 0.1, "all methods": {"on_each_member's_sign": {"agree": 3, "disagree": 0}, "on_each_pair's_order": {"agree": 2, "disagree": 0, "too_close_to_tell": 1}}, "HSE06 against r²SCAN": {"on_each_member's_sign": {"agree": 3, "disagree": 0}, "on_each_pair's_order": {"agree": 2, "disagree": 0, "too_close_to_tell": 1}, "mean_difference": 0.107, "mean_absolute_difference_as_percent_of_the_mean_size": 0.0, "mean_absolute_difference_in_changes_between_members_as_percent_of_their_mean_size": 5.2}, "PBEsol against r²SCAN": {"on_each_member's_sign": {"agree": 3, "disagree": 0}, "on_each_pair's_order": {"agree": 2, "disagree": 0, "too_close_to_tell": 1}, "mean_difference": 0.133, "mean_absolute_difference_as_percent_of_the_mean_size": 0.0, "mean_absolute_difference_in_changes_between_members_as_percent_of_their_mean_size": 5.2}}}, {"quantity": "C 1s binding energy from the clean face's vacuum level, in eV", "methods_and_checks": ["Plane-wave PAW DFT in VASP 6.6.1, as the difference of total energies with and without a core hole, corrected on a surface for the hole's periodic images. Each functional takes the same structure, which r²SCAN+rVV10 in our DFT code relaxed, mostly from a learned potential's proposal. Each element's binding energies are tied to one measured line, so the functionals' agreement on their size shows little, and it's their changes between members that test them. The runs have a frozen core, and on our test molecules r²SCAN's 2p shifts of Al, Si, P and S were on average 6 to 7% larger than all-electron PySCF's, by up to 0.6 eV, and some metals' were off by as large a share or more. A small shift whose initial- and final-state parts nearly cancel can be off by a larger one. A member with unlike atoms of an element gives the sort that its note names. Unless the quantity names an element, that atom can be of another element from one member to the next, as the one that binds comes first. Outside metals each face has its own zero, its vacuum level, so a change of binding energy between faces includes that of their potentials, and spectra wouldn't show it as it stands. Members can differ in their site and coverage, and their own records have the known errors."], "members": [{"member": "Hf", "note": "1s of C in C4H12HfN2, bonded to 3 H and N; its own record has a doubt; its sort is unchecked against measurements", "r²SCAN": 290.06, "HSE06": 290.11, "PBEsol": 289.99}, {"member": "Sn", "note": "1s of C in C4H12N2Sn, bonded to 3 H and N; its own record has a doubt; its sort is unchecked against measurements", "r²SCAN": 289.94, "HSE06": 289.99, "PBEsol": 289.89}, {"member": "Zr", "note": "1s of C in C4H12N2Zr, bonded to 3 H and N; its own record has a doubt; its sort is unchecked against measurements", "r²SCAN": 290.08, "HSE06": 290.13, "PBEsol": 290.01}], "agreement": {"margin": 0.1, "all methods": {"on_each_member's_sign": {"agree": 3, "disagree": 0}, "on_each_pair's_order": {"agree": 1, "disagree": 0, "too_close_to_tell": 2}}, "HSE06 against r²SCAN": {"on_each_member's_sign": {"agree": 3, "disagree": 0}, "on_each_pair's_order": {"agree": 2, "disagree": 0, "too_close_to_tell": 1}, "mean_difference": 0.05, "mean_absolute_difference_as_percent_of_the_mean_size": 0.0, "mean_absolute_difference_in_changes_between_members_as_percent_of_their_mean_size": null}, "PBEsol against r²SCAN": {"on_each_member's_sign": {"agree": 3, "disagree": 0}, "on_each_pair's_order": {"agree": 1, "disagree": 0, "too_close_to_tell": 2}, "mean_difference": -0.0633, "mean_absolute_difference_as_percent_of_the_mean_size": 0.0, "mean_absolute_difference_in_changes_between_members_as_percent_of_their_mean_size": null}}}, {"quantity": "shift from the substrate's own line, of a surface atom that the species has changed, in eV", "methods_and_checks": ["Plane-wave PAW DFT in VASP 6.6.1, as the difference of total energies with and without a core hole, corrected on a surface for the hole's periodic images. Each functional takes the same structure, which r²SCAN+rVV10 in our DFT code relaxed, mostly from a learned potential's proposal. Each element's binding energies are tied to one measured line, so the functionals' agreement on their size shows little, and it's their changes between members that test them. The runs have a frozen core, and on our test molecules r²SCAN's 2p shifts of Al, Si, P and S were on average 6 to 7% larger than all-electron PySCF's, by up to 0.6 eV, and some metals' were off by as large a share or more. A small shift whose initial- and final-state parts nearly cancel can be off by a larger one. A member with unlike atoms of an element gives the sort that its note names. Unless the quantity names an element, that atom can be of another element from one member to the next, as the one that binds comes first. Outside metals each face has its own zero, its vacuum level, so a change of binding energy between faces includes that of their potentials, and spectra wouldn't show it as it stands. Members can differ in their site and coverage, and their own records have the known errors."], "members": [{"member": "Hf", "note": "1s of surface O bonded to Ga, and to Hf of the species; its own record has a doubt; its sort is unchecked against measurements", "r²SCAN": -0.21, "HSE06": -0.2, "PBEsol": -0.21}, {"member": "Sn", "note": "1s of surface O bonded to Ga, and to Sn of the species; its own record has a doubt; its sort is unchecked against measurements", "r²SCAN": 0.09, "HSE06": 0.15, "PBEsol": 0.07}, {"member": "Zr", "note": "1s of surface O bonded to Ga, and to Zr of the species; its own record has a doubt; its sort is unchecked against measurements", "r²SCAN": -0.22, "HSE06": -0.2, "PBEsol": -0.21}], "agreement": {"margin": 0.1, "all methods": {"on_each_member's_sign": {"agree": 2, "disagree": 0, "too_close_to_tell": 1}, "on_each_pair's_order": {"agree": 2, "disagree": 0, "too_close_to_tell": 1}}, "HSE06 against r²SCAN": {"on_each_member's_sign": {"agree": 2, "disagree": 0, "too_close_to_tell": 1}, "on_each_pair's_order": {"agree": 2, "disagree": 0, "too_close_to_tell": 1}, "mean_difference": 0.03, "mean_absolute_difference_as_percent_of_the_mean_size": 17.3, "mean_absolute_difference_in_changes_between_members_as_percent_of_their_mean_size": 16.1}, "PBEsol against r²SCAN": {"on_each_member's_sign": {"agree": 2, "disagree": 0, "too_close_to_tell": 1}, "on_each_pair's_order": {"agree": 2, "disagree": 0, "too_close_to_tell": 1}, "mean_difference": -0.00333, "mean_absolute_difference_as_percent_of_the_mean_size": 5.8, "mean_absolute_difference_in_changes_between_members_as_percent_of_their_mean_size": 9.7}}}]}